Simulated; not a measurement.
{"material": "amorphous SiO₂/largely crystalline HfO₂ with an oxide layer of 75% V and 25% Ta", "family": "dipole layers between amorphous silica and largely crystalline hafnia", "design": {"dopant": "Ta", "codopant": "V", "share": 75}, "added_cations_1e14_per_cm2": {"Ta": 1.81, "V": 5.44}, "method": "Learned potentials made this structure. NEP89 quenched the two films, and PET-MAD relaxed them, and then, with every mass set to 25 u, melted the middle of the stack at 5000 K, held it at 3200 K for 4.5 ps, cooled it to 1400 K in 9 ps and then to 100 K, and relaxed it. r²SCAN at 500 eV (PAW, Γ point, dipole correction) then relaxed it for up to 12 steps, towards 0.12 eV/Å. Atoms tagged 0 stayed where the potentials put them, and those tagged 2 moved as one body. The undoped stacks' and crystalline oxides' values were calculated beforehand in the DFT code, with the same PAW files. A threshold shift is the vacuum step of a blank, which is the same stack with a layer of HfO₂, less this stack's.", "check_against_measurements": "This method missed its check: for six elements, differences between mean shifts were 0.32 V off, where 0.25 was allowed and predicting no change gives 0.44. That supports a large change's direction, and not its size. The other quantities are unchecked. No measured shift was compared for V.", "limits": "There is no silicon channel, gate metal or fixed charge, and the layer was put at the interface by hand. The potentials have no explicit long-range electrostatics. PET-MAD's energies favour large dipoles more than r²SCAN's do, so it probably exaggerates differences between layers. The slab's free faces can set its gap. The melt's height is fixed by an assumed volume for each oxide, which the added thickness mostly repeats.", "note": "This is one small glass. Its step scatters from glass to glass by 0.6 to 1.2 V, depending on the layer, so only the mean of many is a prediction. A state's shares are as the DFT code divides it among the atoms, and another division would give other shares.", "zero_of_the_shifts": "The blank only adds HfO₂ to HfO₂, which should shift nothing, yet its vacuum step lies 0.26 ± 0.05 V from that of the stack with no layer, for an unknown cause. So the zero of these shifts is unsure by about that much, and those from the blank were mostly more negative than the measured ones.", "threshold_shift_of_all_cells_V": {"mean": -0.383, "standard_error": 0.068, "cells": 124, "mean_from_the_stack_with_no_layer": -0.123}, "r2SCAN": {"vacuum_step_hafnia_less_silica_eV": 0.892, "slab_gap_eV": 0.255, "highest_filled_state_shares": {"O": 0.96, "Si": 0.0, "Hf": 0.03, "V": 0.0, "Ta": 0.0}, "lowest_empty_state_shares": {"O": 0.28, "Si": 0.03, "Hf": 0.0, "V": 0.69, "Ta": 0.0}, "threshold_shift_V": -2.721, "largest_force_left_eV_per_angstrom": 0.117, "dopants": {"Ta": {"effective_coordination_number": 5.25, "oxygen_bond_angstrom": 1.931, "share_of_its_oxygens_on_Si": 0.45, "share_of_its_oxygens_on_Hf": 0.55}, "V": {"effective_coordination_number": 3.89, "oxygen_bond_angstrom": 1.716, "share_of_its_oxygens_on_Si": 0.42, "share_of_its_oxygens_on_Hf": 0.5}}, "Si_O_Si_bridges": 39, "oxygens_on_one_Si": 18, "O_O_bonds": 0}, "structure_from_the_learned_potentials": {"cell_angstrom": [10.5, 10.5, 30.0], "elements": "O O Si O O Si O O O O Si Si O Si O O Si Si Si O Si O O O Si Si O O O O Si Si O O O O Si O O O O O Si O Si Si O Si O O O O Si O O O O O O O O Si O Si Si Si O O Si O O O O O Hf O O O O O O Hf Hf Hf Hf O Hf Hf O O O O O O O Hf O Hf O O O O O O Hf O Hf Hf O O Hf O Hf O O O O O Hf Hf Hf O O Hf O O O Hf O O O Hf Hf O O Hf O O O O Hf Hf O O O V O O O V O O O O O O O O V O V V O Ta O V O O O Ta O O", "tags": "1001110011011110011100101001010001101000000101000011000101100111111101012112212121111221111122222121122112221122212211111111222211122122121122221111111111111111111111111111", "positions_angstrom": [[0.907, 7.256, 10.133], [4.109, 6.675, 7.396], [1.584, 4.051, 7.919], [4.846, 7.333, 11.776], [6.476, 4.041, 10.997], [0.867, 6.887, 11.706], [2.352, 7.379, 5.643], [8.678, 5.124, 7.536], [2.988, 1.995, 9.937], [8.963, 3.595, 9.648], [1.629, 8.667, 6.363], [5.872, 6.815, 13.019], [9.953, 7.35, 12.306], [1.567, 8.621, 9.578], [6.553, 10.274, 12.233], [1.655, 8.47, 7.99], [7.398, 9.168, 8.452], [0.325, 10.027, 14.708], [7.822, 10.46, 11.242], [2.306, 3.225, 12.086], [3.836, 0.393, 6.221], [2.869, 3.189, 7.451], [8.705, 6.357, 14.384], [0.127, 3.354, 7.755], [2.694, 3.477, 10.526], [7.943, 5.652, 6.172], [7.91, 9.407, 5.352], [9.174, 9.963, 11.956], [6.96, 10.434, 7.532], [0.964, 9.799, 13.208], [5.672, 6.67, 7.816], [6.789, 10.482, 5.911], [5.194, 10.15, 5.671], [3.154, 8.645, 10.071], [3.972, 9.936, 12.456], [5.534, 3.272, 6.577], [0.232, 10.371, 11.859], [0.074, 8.82, 5.875], [6.182, 8.06, 8.511], [6.534, 6.389, 6.484], [7.602, 4.289, 5.3], [2.514, 9.981, 5.969], [3.943, 3.288, 6.222], [5.016, 0.46, 10.297], [9.007, 8.393, 6.078], [5.139, 0.513, 11.932], [3.984, 0.674, 7.826], [2.973, 6.073, 6.39], [8.116, 2.613, 7.203], [3.692, 1.853, 5.467], [8.609, 2.616, 13.039], [1.658, 4.21, 9.54], [9.042, 3.619, 8.051], [3.614, 4.779, 5.568], [7.008, 1.477, 5.267], [4.002, 4.46, 10.492], [8.846, 6.849, 5.525], [1.135, 5.345, 11.961], [7.304, 7.02, 12.274], [8.65, 8.45, 7.676], [5.913, 5.393, 8.784], [4.334, 1.448, 9.21], [7.852, 1.503, 10.786], [8.7, 6.396, 12.74], [10.015, 2.009, 13.477], [5.421, 4.198, 9.766], [10.14, 6.09, 16.81], [5.327, 2.741, 9.053], [7.038, 2.917, 6.037], [7.754, 9.533, 9.937], [1.665, 5.462, 7.141], [1.278, 0.228, 15.827], [0.479, 5.933, 24.727], [4.942, 1.959, 12.573], [0.798, 0.628, 20.853], [8.12, 7.674, 22.718], [5.399, 0.679, 22.913], [1.195, 2.93, 17.422], [8.164, 2.423, 24.672], [4.704, 9.413, 17.728], [0.474, 2.433, 24.732], [3.232, 3.018, 17.329], [0.498, 4.645, 18.049], [8.75, 1.743, 18.968], [4.921, 3.486, 13.889], [0.472, 9.436, 24.733], [6.872, 4.174, 24.3], [5.46, 8.863, 15.902], [4.958, 10.179, 20.177], [1.78, 2.373, 20.69], [3.013, 4.601, 14.106], [4.346, 2.593, 21.067], [8.12, 4.172, 22.714], [8.164, 9.419, 24.678], [5.399, 4.179, 22.91], [1.622, 7.684, 24.304], [0.149, 0.681, 22.916], [3.516, 8.973, 19.285], [2.869, 7.69, 22.717], [2.165, 9.835, 20.441], [9.434, 5.991, 21.078], [8.119, 0.671, 22.72], [5.399, 7.682, 22.912], [7.316, 0.321, 19.208], [6.566, 9.002, 18.878], [0.147, 7.684, 22.917], [4.284, 2.43, 23.199], [6.87, 7.674, 24.303], [3.582, 7.658, 15.905], [1.401, 4.89, 19.78], [1.62, 0.684, 24.307], [8.169, 5.918, 24.673], [9.535, 2.428, 23.201], [8.145, 7.984, 19.592], [5.723, 2.427, 24.727], [2.915, 9.435, 24.677], [5.202, 2.115, 17.96], [7.202, 2.676, 20.052], [5.072, 5.798, 19.424], [8.356, 4.292, 20.598], [6.337, 1.88, 16.261], [9.91, 9.46, 21.093], [5.885, 0.199, 15.408], [5.554, 1.559, 19.847], [2.87, 4.182, 22.714], [2.92, 5.934, 24.668], [2.917, 2.437, 24.676], [9.537, 5.928, 23.201], [0.835, 6.005, 14.45], [9.326, 3.861, 18.823], [3.983, 5.577, 21.068], [9.533, 9.431, 23.204], [6.868, 0.674, 24.304], [0.198, 7.515, 19.32], [5.726, 5.928, 24.724], [4.287, 5.931, 23.195], [2.391, 5.022, 16.831], [0.149, 4.179, 22.916], [6.846, 5.319, 19.954], [0.089, 0.676, 18.82], [1.624, 4.181, 24.302], [4.282, 9.431, 23.202], [5.722, 9.427, 24.73], [2.87, 0.688, 22.72], [4.151, 2.738, 15.617], [1.418, 0.28, 17.596], [5.03, 5.759, 17.275], [2.836, 1.066, 18.041], [9.584, 2.257, 20.992], [3.569, 8.425, 11.723], [0.896, 9.854, 10.445], [0.51, 3.163, 14.093], [2.169, 7.676, 12.374], [5.715, 7.831, 14.212], [1.809, 9.234, 17.897], [9.759, 0.751, 14.467], [3.138, 6.99, 18.575], [5.219, 7.742, 19.762], [3.48, 6.397, 17.004], [0.242, 1.485, 12.073], [1.623, 4.303, 13.319], [10.16, 6.79, 15.281], [3.799, 4.054, 19.001], [2.772, 3.954, 20.682], [6.568, 3.168, 14.815], [9.595, 7.762, 20.433], [6.977, 8.439, 17.029], [8.108, 1.89, 17.118], [10.313, 8.592, 15.265], [8.161, 3.338, 11.312], [5.504, 5.297, 13.308], [8.892, 4.973, 12.034]]}, "structure_after_r2SCAN": {"cell_angstrom": [10.5, 10.5, 30.0], "elements": "O O Si O O Si O O O O Si Si O Si O O Si Si Si O Si O O O Si Si O O O O Si Si O O O O Si O O O O O Si O Si Si O Si O O O O Si O O O O O O O O Si O Si Si Si O O Si O O O O O Hf O O O O O O Hf Hf Hf Hf O Hf Hf O O O O O O O Hf O Hf O O O O O O Hf O Hf Hf O O Hf O Hf O O O O O Hf Hf Hf O O Hf O O O Hf O O O Hf Hf O O Hf O O O O Hf Hf O O O V O O O V O O O O O O O O V O V V O Ta O V O O O Ta O O", "tags": "1001110011011110011100101001010001101000000101000011000101100111111101012112212121111221111122222121122112221122212211111111222211122122121122221111111111111111111111111111", "positions_angstrom": [[0.994, 7.187, 10.148], [4.109, 6.675, 7.396], [1.584, 4.051, 7.919], [4.967, 7.201, 11.818], [6.538, 4.011, 10.999], [0.988, 6.796, 11.725], [2.352, 7.379, 5.643], [8.678, 5.124, 7.536], [3.023, 1.999, 9.933], [8.961, 3.571, 9.637], [1.629, 8.667, 6.363], [5.999, 6.713, 13.094], [10.085, 7.256, 12.353], [1.658, 8.548, 9.592], [6.643, 10.233, 12.213], [1.655, 8.47, 7.99], [7.398, 9.168, 8.452], [0.406, 9.865, 14.734], [7.919, 10.419, 11.24], [2.356, 3.173, 12.099], [3.836, 0.393, 6.221], [2.869, 3.189, 7.451], [8.861, 6.144, 14.414], [0.127, 3.354, 7.755], [2.717, 3.475, 10.553], [7.943, 5.652, 6.172], [7.91, 9.407, 5.352], [9.275, 9.896, 11.917], [6.96, 10.434, 7.532], [1.045, 9.676, 13.223], [5.672, 6.67, 7.816], [6.789, 10.482, 5.911], [5.194, 10.15, 5.671], [3.259, 8.517, 10.054], [4.075, 9.841, 12.421], [5.534, 3.272, 6.577], [0.344, 10.281, 11.879], [0.074, 8.82, 5.875], [6.182, 8.06, 8.511], [6.534, 6.389, 6.484], [7.602, 4.289, 5.3], [2.514, 9.981, 5.969], [3.943, 3.288, 6.222], [5.056, 0.45, 10.295], [9.007, 8.393, 6.078], [5.22, 0.46, 11.934], [3.984, 0.674, 7.826], [2.973, 6.073, 6.39], [8.116, 2.613, 7.203], [3.692, 1.853, 5.467], [8.742, 2.533, 13.026], [1.686, 4.192, 9.534], [9.042, 3.619, 8.051], [3.614, 4.779, 5.568], [7.008, 1.477, 5.267], [4.036, 4.446, 10.488], [8.846, 6.849, 5.525], [1.325, 5.276, 11.968], [7.432, 6.924, 12.339], [8.65, 8.45, 7.676], [5.913, 5.393, 8.784], [4.364, 1.445, 9.22], [7.939, 1.462, 10.775], [8.834, 6.294, 12.782], [10.133, 1.903, 13.502], [5.462, 4.184, 9.785], [10.324, 5.884, 16.801], [5.365, 2.731, 9.047], [7.038, 2.917, 6.037], [7.796, 9.51, 9.924], [1.665, 5.462, 7.141], [1.368, -0.035, 15.887], [0.84, 5.481, 24.896], [5.021, 1.875, 12.63], [1.006, 0.273, 20.96], [8.48, 7.222, 22.887], [5.759, 0.227, 23.082], [1.403, 2.848, 17.733], [8.524, 1.971, 24.841], [4.975, 9.174, 17.847], [0.834, 1.981, 24.901], [3.402, 2.803, 17.486], [0.725, 4.568, 18.372], [9.045, 1.477, 19.034], [5.111, 3.35, 14.03], [0.832, 8.984, 24.902], [7.232, 3.722, 24.468], [5.719, 8.658, 16.043], [5.303, 9.816, 20.274], [2.094, 1.953, 20.862], [3.15, 4.39, 14.19], [4.68, 2.199, 21.196], [8.48, 3.72, 22.883], [8.524, 8.967, 24.847], [5.759, 3.727, 23.078], [1.982, 7.232, 24.473], [0.509, 0.229, 23.085], [3.813, 8.65, 19.385], [3.23, 7.238, 22.886], [2.451, 9.583, 20.416], [9.708, 5.598, 21.239], [8.48, 0.219, 22.889], [5.759, 7.23, 23.08], [7.644, 0.006, 19.24], [6.869, 8.687, 18.998], [0.507, 7.232, 23.086], [4.644, 1.978, 23.368], [7.23, 7.222, 24.472], [3.911, 7.376, 16.054], [1.684, 4.551, 20.09], [1.98, 0.232, 24.476], [8.529, 5.466, 24.842], [9.895, 1.976, 23.37], [8.401, 7.605, 19.761], [6.083, 1.975, 24.896], [3.275, 8.983, 24.846], [5.406, 1.833, 18.102], [7.505, 2.318, 20.179], [5.303, 5.461, 19.585], [8.547, 3.951, 20.782], [6.531, 1.721, 16.387], [10.289, 8.926, 21.194], [6.137, 0.012, 15.575], [5.856, 1.208, 19.945], [3.231, 3.73, 22.882], [3.28, 5.482, 24.837], [3.278, 1.985, 24.844], [9.897, 5.476, 23.37], [1.006, 5.817, 14.425], [9.585, 3.631, 19.038], [4.311, 5.171, 21.249], [9.893, 8.979, 23.373], [7.229, 0.222, 24.473], [0.385, 6.863, 19.327], [6.087, 5.476, 24.892], [4.647, 5.479, 23.364], [2.579, 4.838, 16.949], [0.509, 3.727, 23.084], [7.08, 4.98, 20.115], [0.329, 0.308, 18.863], [1.985, 3.729, 24.471], [4.643, 8.979, 23.371], [6.082, 8.975, 24.899], [3.23, 0.236, 22.889], [4.382, 2.622, 15.755], [1.631, -0.103, 17.65], [5.254, 5.38, 17.42], [3.004, 0.8, 17.951], [9.915, 1.75, 21.072], [3.709, 8.314, 11.713], [1.021, 9.786, 10.462], [0.634, 3.044, 14.126], [2.293, 7.625, 12.364], [5.832, 7.788, 14.224], [2.117, 8.869, 17.907], [9.878, 0.628, 14.48], [3.391, 6.671, 18.746], [5.521, 7.404, 19.838], [3.744, 6.118, 17.154], [0.366, 1.389, 12.1], [1.736, 4.237, 13.415], [10.318, 6.591, 15.312], [4.01, 3.738, 19.157], [3.065, 3.541, 20.884], [6.775, 2.954, 14.847], [9.871, 7.295, 20.529], [7.234, 8.139, 17.121], [8.304, 1.741, 17.229], [10.391, 8.405, 15.242], [8.229, 3.291, 11.331], [5.666, 5.194, 13.426], [9.022, 4.899, 12.014]]}, "run_times": ["melt and quench of 2 cells with the learned potential PET-MAD, 64 runs (172 atoms): 4,335 to 5,712 s each on 4 vCPUs (AMD EPYC).", "r²SCAN relaxation, 128 runs (172 atoms): 114 to 1,247 s each on 16 vCPUs (AMD EPYC, Intel Xeon).", "HSE06 single point, 4 runs (172 atoms): 740 to 2,369 s each on 16 vCPUs (AMD EPYC, Intel Xeon)."]}